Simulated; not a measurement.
{"formula": "Ba2YS3", "space_group": "P-3m1", "property": "electric field gradients and quadrupole couplings", "method": {"name": "r²SCAN+rVV10", "program": "dft", "known_error": "In our tests on 74 crystals, 83 quadrupole couplings of various elements lay typically 10% from the measured ones, and within 25% four times in five, though small ones can be far off."}, "notes": ["The gradients are for atoms at rest. Vzz is the tensor's principal value of largest size. A coupling is the size of eQVzz/h, for the isotope's tabulated quadrupole moment Q (Stone, IAEA, INDC(NDS)-0833, 2021). A site's number counts its element's sites in the structure's order."], "caution": "Some of these results are doubtful; see the notes after them.", "values": {"sites": {"Ba": {"Vzz_1e21_V_per_m2": -6.35, "asymmetry": 0.0, "isotope": "137Ba", "quadrupole_coupling_size_MHz": 36.2, "highest_NQR_line_MHz": 18.1}, "Y": {"Vzz_1e21_V_per_m2": 2.31, "asymmetry": 0.0}, "S1": {"Vzz_1e21_V_per_m2": 1.24, "asymmetry": 0.0, "Vzz_axis": "along c", "isotope": "33S", "quadrupole_coupling_size_MHz": 2.07, "highest_NQR_line_MHz": 1.04}, "S2": {"Vzz_1e21_V_per_m2": -1.25, "asymmetry": 0.0, "Vzz_axis": "along c", "isotope": "33S", "quadrupole_coupling_size_MHz": 2.1, "highest_NQR_line_MHz": 1.05}}}, "structure": {"cell": {"a": 4.206, "c": 10.838}, "sites": [["Ba", "2d", "1/3", "2/3", 0.3232], ["Y", "1a", 0, 0, 0], ["S", "1b", 0, 0, 0.5], ["S", "2d", "1/3", "2/3", 0.8656]], "relaxed_in": "r²SCAN+rVV10", "starting_structure": "a calculated one from the Open Quantum Materials Database"}, "ground_state": {"method": "r²SCAN+rVV10", "program": "dft", "energy_above_hull_meV_per_atom": 35, "magnetic_order": "none"}, "notes_on_the_results": {"notes": ["By Löwdin's projections, S1's p orbital along the axis of Vzz holds 1.57 electrons, and the two across it 1.60 each on average; S2's p orbital along the axis of Vzz holds 1.61 electrons, and the two across it 1.59 each on average. These counts move charge from anions to cations, so they compare only between sites with like neighbours, and to about 0.03 electron. In our tests an imbalance of under 0.2 electron followed the gradient poorly.", "At Ba and Y, a coarser mesh of k-points may change the gradient by up to a quarter, or by 0.04 × 10²¹ V/m² where it is small."]}, "run_times": {"this_property": ["r²SCAN+rVV10 single point with electric field gradients, 2 runs (6 atoms): 9 s (1,125 k-points) and 14 s (2,904 k-points) on 16 vCPUs (Intel Xeon).", "r²SCAN+rVV10 single point (6 atoms, 576 k-points): 28 s on 4 vCPUs (Intel Xeon).", "Together these used 8.0 vCPU-minutes."]}}